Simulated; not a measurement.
{"formula": "BaGeF4", "space_group": "P4/nmm", "property": "one free layer's structure and bands, and the energy to peel it off the crystal", "method": {"name": "r²SCAN+rVV10, with HSE06 for the gap that is marked so", "program": "dft", "known_error": "In our tests its exfoliation energies lay within the wide scatter of measurements for three crystals and 35% under the one measurement for a fourth, the gaps of 11 monolayers were on average a fifth narrower than tunnelling spectra give on a substrate (which itself narrows them), and the ionisation energies of three dichalcogenides were within 0.15 eV of the usual values on a substrate, so that with the narrow gaps their affinities came out 0.4 to 0.6 eV too large, while wide-gap BN's ionisation energy was 1.5 eV too small. Those tests were all without HSE06."}, "notes": ["The layer's values leave out spin–orbit coupling.", "The shortest contact between the crystal's layers is F–F.", "The layer was relaxed with about 14 Å of vacuum between its images, keeping its symmetry, and wasn't tested for distortions or unstable vibrations. Its cell is converged to about 0.3% by its stress, with any steps made between relaxations in fixed cells.", "The space group and the ground state are the bulk crystal's, as are the sizes of the errors in the later notes, though their warnings about the method hold for the layer too.", "The remaining notes are on the crystal's structure and ground state.", "The gap of a halide in r²SCAN+rVV10 is typically 25 to 35% too narrow, by our tests."], "caution": "Some of these results are doubtful; see the notes after them.", "values": {"exfoliation_energy_meV_per_Å2": 18.9, "exfoliation_energy_meV_per_atom": 28, "layer_band_gap_eV": 5.23, "layer_gap_is_direct": null, "layer_least_direct_gap_eV": 5.25, "layer_least_direct_gap_at": "M", "layer_band_gap_hse06_eV": 5.69, "layer_ionisation_energy_eV": 6.33, "layer_electron_affinity_eV": 1.1, "layer_magnetic_order": "none", "layer_thickness_between_outermost_nuclei_Å": 7.92, "layer_strain_when_freed_percent": -0.2, "layer_spacing_in_the_crystal_Å": 10.3, "shortest_contact_between_layers_Å": 3.37}, "structure": {"free_layer": {"layer_group_in_its_standard_setting": "p4/nmm", "cell": {"a": 4.231, "b": 4.231, "gamma": 90.0}, "columns": ["element", "x", "y", "height_Å"], "atoms": [["Ba", 0.5, 0.5, -1.535], ["Ba", 0.0, 0.0, 1.535], ["Ge", 0.0, 0.0, -3.958], ["Ge", 0.5, 0.5, 3.958], ["F", 0.0, 0.5, -3.474], ["F", 0.5, 0.0, -3.474], ["F", 0.0, 0.0, -2.087], ["F", 0.0, 0.5, 0.0], ["F", 0.5, 0.0, 0.0], ["F", 0.5, 0.5, 2.087], ["F", 0.0, 0.5, 3.474], ["F", 0.5, 0.0, 3.474]], "relaxed_in": "r²SCAN+rVV10"}, "bulk_crystal": {"origin_choice": 2, "cell": {"a": 4.237, "c": 10.295}, "sites": [["Ba", "2c", 0.25, 0.25, 0.1487], ["Ge", "2c", 0.25, 0.25, 0.6168], ["F", "2a", 0.75, 0.25, 0], ["F", "2c", 0.25, 0.25, 0.7985], ["F", "4f", 0.75, 0.25, 0.3363]], "relaxed_in": "r²SCAN+rVV10", "starting_structure": "a calculated one from the Open Quantum Materials Database"}}, "ground_state": {"method": "r²SCAN+rVV10", "program": "dft", "energy_above_hull_meV_per_atom": 81, "magnetic_order": "none"}, "notes_on_the_results": {"notes": ["The layer's gap comes out indirect, with its valence top at M and its conduction bottom at X, but by under 0.1 eV, too little for the method to settle.", "In HSE06, by the DFT code, at the same positions and without spin–orbit coupling, the layer's gap is 5.69 eV, indirect by 0.30 eV. The crystal's gap in HSE06 is 5.15 eV."]}, "run_times": {"this_property": ["r²SCAN+rVV10 single point, 4 runs (12 atoms): from 12 s (36 k-points, cell with vacuum) to 16 s (108 k-points) on 4 vCPUs (AMD EPYC), summing to 57 s.", "r²SCAN+rVV10 relaxation in a fixed cell, 3 runs (12 atoms, 36 k-points, cell with vacuum): from 14 s (3 steps) to 22 s (5 steps) on 4 vCPUs (AMD EPYC), summing to 57 s.", "r²SCAN+rVV10 single point with band energies (12 atoms, 36 k-points, bands at 38 k-points, cell with vacuum): 6 s on 16 vCPUs (AMD EPYC).", "r²SCAN+rVV10 single point with band energies (12 atoms, 36 k-points, bands at 14 k-points, cell with vacuum): 21 s on 4 vCPUs (AMD EPYC).", "HSE06 single point with band energies (12 atoms, 25 k-points, bands at 4 k-points, cell with vacuum): 22 s on 16 vCPUs (AMD EPYC).", "HSE06 single point (12 atoms, 36 k-points): 8 s on 16 vCPUs (AMD EPYC).", "Together these used 19 vCPU-minutes."]}}